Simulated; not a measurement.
{"formula": "Mg2InWO6", "space_group": "P1", "property": "band gap and magnetic moments under pressure", "method": {"name": "r²SCAN+U (U = 3 eV on W), from cells of slightly less and more volume with the shape and atoms relaxed, at 0 K", "program": "dft", "known_error": "In our tests of r²SCAN on nine mostly stiff crystals without moments, the gap's dE/d ln V was on average 1.0 eV from the measured one and its dE/dP 7 meV per GPa, though a soft crystal's error per GPa can be many times that, and those tests say nothing of a magnet's slopes."}, "notes": ["The slopes leave out spin–orbit coupling, which can change them.", "The remaining notes are on the crystal's structure and ground state.", "The gap in r²SCAN+U may be too narrow, but a U on Mo or W can also open a gap in a crystal that is really a metal.", "The magnetic orders were compared without spin–orbit coupling, which is strong on W, and can change which is lowest.", "r²SCAN+U can choose the wrong magnetic order, or give one to a crystal that really has none.", "A U can give moments to a compound with one d electron that really has none, as it does the metal SrVO₃, and VO₂, whose ions really pair."], "caution": "Some of these results are doubtful; see the notes after them.", "structure": {"cell": {"a": 5.197, "b": 5.23, "c": 5.577, "alpha": 62.21, "beta": 62.53, "gamma": 60.97}, "sites": [["Mg", "1a", 0, 0, 0], ["Mg", "1a", 0.5013, 0.4847, 0.5068], ["In", "1a", 0.2922, 0.2778, 0.1439], ["W", "1a", 0.7945, 0.7934, 0.6183], ["O", "1a", 0.0532, 0.706, 0.8118], ["O", "1a", 0.1832, 0.5998, 0.3284], ["O", "1a", 0.4066, 0.0739, 0.8097], ["O", "1a", 0.6056, 0.8716, 0.3378], ["O", "1a", 0.6928, 0.4071, 0.8166], ["O", "1a", 0.8797, 0.1851, 0.3257]], "relaxed_in": "r²SCAN+U (U = 3 eV on W)", "starting_structure": "a calculated one from the Alexandria database"}, "values": {"gap_slope_with_pressure_meV_per_GPa": 0.6, "gap_slope_with_log_volume_eV": -0.11, "least_direct_gap_slope_with_log_volume_eV": 0.23, "log_moment_slope_with_log_volume": 0.14, "hydrostatic_bulk_modulus_GPa": 167}, "ground_state": {"method": "r²SCAN+U", "program": "dft", "energy_above_hull_meV_per_atom": 60, "band_gap_eV": 1.45, "band_gap_with_spin_orbit_eV": 1.42, "magnetic_order": "ferromagnetic"}, "notes_on_the_results": {"notes": ["With 2% less and more volume (steps of 0.02 in ln V), and the shape and atoms relaxed, in the same magnetic order, the pressure changes by +3.48 and −3.20 GPa, which is a bulk modulus of 167 GPa. Each 1% of volume changes a by 0.30%, b by 0.30% and c by 0.38%, and the angles too.", "The r²SCAN+U gap changes by +2 meV when squeezed and by −2 meV when stretched, so dE/d ln V is −0.11 eV and dE/dP is 0.6 meV per GPa.", "The least direct gap changes by −5 meV when squeezed and by +4 meV when stretched, so its dE/d ln V is 0.23 eV and its dE/dP is −1.4 meV per GPa.", "The integral of the spin density's size, which is 0.11 μB per atom, changes by −0.28% when squeezed and by +0.30% when stretched, so d ln m/d ln V is 0.14. The net moment doesn't change.", "A slope of under 1 eV in the volume is within the method's error, so even its sign is unsure.", "The remaining notes are on the crystal's structure and ground state.", "The lowest calculated mixture of competing phases rests on the fitted energy of W, with which that metal's compounds are usually off by 0.1 eV for each of its atoms, and seldom by over 0.3. Alloys and other metal-rich compounds of W are left out in r²SCAN+U, and one of them might lower the mixture."]}, "run_times": {"this_property": ["r²SCAN+U relaxation in a fixed cell, 9 runs (10 atoms, 7×7×7 k-mesh, spin-polarised): from 14 s (1 step) to 97 s (6 steps) on 16 vCPUs (AMD EPYC), summing to 10 min.", "r²SCAN+U single point with band energies, 3 runs (10 atoms, 7×7×7 k-mesh, spin-polarised): from 26 s to 29 s (both of those: bands at 128 k-points) on 16 vCPUs (AMD EPYC), summing to 82 s.", "Together these used 3.1 vCPU-hours."]}}